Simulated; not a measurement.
{"formula": "SrSiO3", "space_group": "P-1", "property": "point defect", "of": {"defect": "interstitial H"}, "method": {"name": "HSE06 supercell at one k-point, with the atoms held where r²SCAN left them after a search in PBEsol, and corrected for its size", "program": "VASP 6.6.1, with our DFT code for the band gap and the permittivities, and pydefect 0.10.1 for the correction", "known_error": "Hydrogen's levels were 0.09 eV from measured ones on average in eight semiconductors, though in wide gaps it came out deep where a shallow state is also seen."}, "notes": ["Charges from +1 to −1 were calculated, in a supercell of 90 atoms whose images lie 11.0 Å apart. There, at one mean-value k-point, away from Γ, VASP relaxed eleven defect structures with PBEsol, and then, with r²SCAN, the best at each charge that the defect held. A relaxation stops, often at its first step in the second functional, once it is predicted to gain under 4 meV more in the first or 8 meV in the second, and that gain is counted. One that runs out of steps may have up to 50 meV left. The size correction (after Kumagai and Oba) uses a static permittivity of 7.7 to 8.3 by axis.", "Only its likeliest places were calculated, so a lower one may have been missed. Only the nearest neighbours are listed, so longer bonds may be left out.", "The remaining notes are on the crystal's structure and ground state.", "A real form can lie above another if it is made at high pressure or temperature. DFT can also misrank two forms, as r²SCAN puts rutile above anatase, and hcp Co above bcc.", "The gap in r²SCAN is typically 20 to 30% too narrow, by our tests."], "caution": "Some of these results are doubtful; see the notes after them.", "structure": {"cell": {"a": 6.944, "b": 6.957, "c": 9.705, "alpha": 69.54, "beta": 83.24, "gamma": 75.49}, "sites": [["Sr", "2i", 0.0789, 0.4124, 0.3373], ["Sr", "2i", 0.2402, 0.251, 0.9976], ["Sr", "2i", 0.4127, 0.7704, 0.349], ["Si", "2i", 0.0445, 0.0179, 0.7044], ["Si", "2i", 0.2691, 0.7698, 0.9786], ["Si", "2i", 0.3849, 0.6636, 0.7071], ["O", "2i", 0.0318, 0.7413, 0.3943], ["O", "2i", 0.1335, 0.6034, 0.0554], ["O", "2i", 0.1363, 0.1009, 0.2611], ["O", "2i", 0.1373, 0.9937, 0.862], ["O", "2i", 0.2342, 0.8939, 0.622], ["O", "2i", 0.2731, 0.4756, 0.7377], ["O", "2i", 0.3822, 0.8371, 0.0824], ["O", "2i", 0.4254, 0.3718, 0.4004], ["O", "2i", 0.4403, 0.6866, 0.8612]], "relaxed_in": "r²SCAN", "starting_structure": "a calculated one from the Materials Project"}, "values": {"host_band_gap_eV": 6.19, "stable_charges": [1, -1], "transition_levels": [{"charges": "+1/-1", "above_valence_band_eV": 4.26, "below_conduction_band_eV": 1.93}]}, "ground_state": {"method": "r²SCAN", "program": "our DFT code", "energy_above_hull_meV_per_atom": 16, "magnetic_order": "none"}, "notes_on_the_results": {"notes": ["VASP then ran HSE06 on three of the defect's structures and on the perfect cell, with the atoms held. Those are the states that were stable in r²SCAN or might become so, and the hybrid hasn't tested any other charge. The valence-band top is the perfect cell's highest level, moved by r²SCAN's step from its k-point to the true top, and the gap of 6.2 eV is HSE06's by our DFT code.", "As the Fermi level rises through the gap, the defect's charge goes from +1 to −1. (+1/−1) lies 4.26 eV above the valence-band top and 1.93 eV below the conduction-band bottom. It takes more than one electron at once (negative U), and there the charge 0 lies 1.02 eV higher.", "Counting from the valence-band top, the study from r²SCAN's energies, in the same gap, has (+1/−1) at 4.15 eV.", "At a charge of +1, it has 1 O at 1.03 Å. At a charge of −1, it has 1 Si at 1.67 Å and 1 Sr at 2.45 Å.", "HSE06 often makes so wide a gap too narrow, by a few tenths of an eV or, in the widest, by over 2 eV, so levels may lie further from one edge or both than is given, and one just inside the true gap may be missed.", "The remaining notes are on the crystal's structure and ground state.", "The crystal lies 16 meV per atom above another structure of this formula, a measured one (COD 2006166) in space group C2/c."]}, "run_times": {"this_property": ["Our DFT code, r²SCAN single point (30 atoms, 24 k-points): 8 s on 16 vCPUs (AMD EPYC).", "Our DFT code, HSE06 single point with band energies (30 atoms, 18 k-points, bands at 3 k-points): 2.3 min on 16 vCPUs (AMD EPYC).", "Our DFT code, r²SCAN single point with band energies (30 atoms, 60 k-points, bands at 4 k-points): 12 s on 16 vCPUs (AMD EPYC).", "Our DFT code, r²SCAN DFPT Γ-point phonons, permittivity and Born charges with their ground state (30 atoms, 24 k-points, further k-points of its own for the field's response): 94 s on 16 vCPUs (AMD EPYC).", "pydefect, finite-size charge corrections, 13 runs: 2 to 4 s each on 4 vCPUs (AMD EPYC), summing to 32 s.", "Its runs, timed or not, include those on the perfect crystal, and the semilocal search for the defect's structures."]}}